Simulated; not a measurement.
{"formula": "La7C2Bi3", "space_group": "Cmmm", "property": "optical response and colour of a metal", "method": {"name": "r²SCAN+rVV10", "program": "dft", "known_error": "In our tests on 21 metals, its reflectance near 633 nm missed the measured one by 4 percentage points in the median, but by 19 to 28 in copper, TiN and AuAl₂, and in an earlier test by 38 in VN."}, "notes": ["The spectrum is that of independent particles, without local fields or spin–orbit coupling. The free electrons' damping isn't calculated, but taken as 0.1 eV. The transitions between bands are smeared by 0.1 eV, and their lifetimes, which would smooth peaks and dips, are left out.", "A reflectance is a flat surface's at normal incidence, and the colour is that of its mirror reflection in daylight. They and ε are means over polarisations. The film is free-standing and has that mean ε, and the sunlight is AM1.5G. The sphere is far smaller than the wavelength, and a value for a range is a mean over photon energy. The dip is the lowest clear local minimum from 390 to 750 nm, and its place is only rough.", "r²SCAN+rVV10 misplaces the f levels of La, so the transitions from or to them are unreliable.", "The lowest plasmon is taken as the first energy at which ε₁ rises through zero with an ε₂ under 2, or under 5 if that zero is sharp. The strongest peak of energy loss can lie far higher."], "structure": {"cell": {"a": 5.211, "b": 26.329, "c": 5.059}, "sites": [["La", "2a", 0, 0, 0], ["La", "4i", 0, 0.1977, 0], ["La", "4i", 0, 0.403, 0], ["La", "4j", 0, 0.094, 0.5], ["C", "4i", 0, 0.1067, 0], ["Bi", "2c", 0.5, 0, 0.5], ["Bi", "4j", 0, 0.3123, 0.5]], "relaxed_in": "r²SCAN+rVV10", "starting_structure": "a calculated one from the Alexandria database"}, "values": {"unscreened_plasma_energy_of_free_electrons_eV": 2.91, "least_unscreened_plasma_energy_over_polarisations_eV": 1.29, "polarisation_of_plasmon_and_onset": "along a", "lowest_plasmon_eV": 7.98, "interband_onset_eV": null, "reflectance_percent": {"450 nm": 44, "550 nm": 40, "633 nm": 39, "650 nm": 39}, "permittivity_at_633_nm": {"ε1": 8.0, "ε2": 12}, "dip_in_reflectance": {"wavelength_nm": 740, "reflectance_percent": 37}, "interband_ε2": {"0.5 eV": 49, "0.75 eV": 26, "1 eV": 13, "1.25 eV": 12, "1.5 eV": 10, "2 eV": 12, "3 eV": 15, "5 eV": 8.9}, "colour_CIELAB": {"L*": 70, "a*": 0, "b*": -4, "C*": 4}, "sunlight_absorbed_by_an_opaque_piece_percent": 55, "daylight_through_a_10_nm_film_percent": 33, "width_of_hyperbolic_range_eV": 0.0, "absorption_of_a_small_sphere_in_water_um2_per_um3": {"400 to 700 nm": 12, "700 to 1350 nm": 8.9}, "mean_interband_ε2_from_800_to_2500_nm": 20}, "ground_state": {"method": "r²SCAN+rVV10", "program": "dft", "energy_above_hull_meV_per_atom": 30, "magnetic_order": "none"}, "notes_on_the_results": {"notes": ["The free electrons' plasma energy is 2.91 eV (3.4 along a, 1.3 along b and 3.4 along c). The plasmon is given for light polarised along a, where the crystal conducts best. That polarisation's ε₁ first rises through zero at 1.21 eV, but with an ε₂ of 8.8 that is too damped to count as a plasmon. The lowest zero that is sharp, or has little loss, is the plasmon at 7.98 eV. By axis, the lowest plasmons are: 7.98 eV (a zero at 1.21 eV is too damped) along a, none under 8 eV (a zero at 0.97 eV is too damped) along b and none under 8 eV (a zero at 1.32 eV is too damped) along c.", "Up to 8 eV, the mean ε₂ of the transitions between bands has a local peak of 15 at 3.1 eV. For light polarised along a, the ε₂ of the transitions between bands is already over 1 at 0.3 eV, the lowest energy that is looked at, so no onset is given. A clear window, in which it stays under 1 just above the plasmon, is looked for only where the plasmon lies under 5 eV.", "At 633 nm, depending on the polarisation, it reflects 37% along a, 44% along b and 37% along c, a contrast of 7 points.", "Between 0.5 and 5 eV, a small sphere of it in water absorbs with its most prominent peak at 1.32 eV, where its cross-section for each volume is 10 μm² per μm³ and ε is −0.14 + 10i for the polarisation that absorbs most. By 5 eV that cross-section has risen further, to 60. The sphere's plasmon needs ε₁ near −3.5 and a small ε₂.", "From 0.97 eV to 1.32 eV, ε₁ is negative for one polarisation and positive for another, and that is the widest of several such stretches. But to count as hyperbolic it has to be larger in size than ε₂ in both, and no such range is 0.05 eV wide. Within that stretch it comes nearest at 1.07 eV, where ε is −2.9 + 11i along a, 4.4 + 17i along b and −3.4 + 14i along c."]}, "run_times": {"this_property": ["r²SCAN+rVV10 single point with independent-particle optics (12 atoms, 196 k-points, 247 bands, k·p interpolation between the k-points): 93 s on 16 vCPUs (AMD EPYC)."]}}